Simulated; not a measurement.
{"formula": "YNi3Si2", "space_group": "C2/m", "property": "orbital make-up of the electronic states", "method": {"name": "r²SCAN, with Löwdin's projections of the states", "program": "our DFT code", "known_error": "In our tests on 61 crystals, our DFT code and VASP agreed within 0.05 eV on a centre and 1 point on a share nine times in ten, but another choice of orbitals often changes a share by 10 to 60% of itself, and typically moves a centre by 0.1 eV, or by 0.3 for an early metal's d and 0.7 for a metal's p."}, "notes": ["Our DFT code projects the states on free atoms' orbitals, made orthogonal by Löwdin's method, and our own script averages over energy, so counts and shares are approximate.", "A shell's centre is the mean energy of the middle 80% of its filled states, over all its element's atoms, and its marks are the means around their 10% and 90% points. Its count includes its share of the bonds, so a formally empty shell has one too.", "Energies are from the Fermi level, and states are counted down to −12 eV, or −17 for Y 4d and Si 3p. A shell may have gaps between its marks, so its centre is a mean and needn't be a level. Weight in a distant band can pull a mark far out, and the centre too.", "Densities of states are of both spins, and are converged to about 5%, except beside narrow peaks and in dips. Those at the Fermi level are averaged over about 0.1 eV, so beside a steep edge they take in its tail.", "The rest of the states lies in shells that aren't named, such as most elements' outer s, or in no orbital, as between the atoms. Most metals' empty p shells aren't projected on, so their neighbours' counts and shares take in part of that weight.", "The d shell of Y is wide enough to take in part of the neighbours' states, so its weight in the filled states and at the Fermi level can be too high."], "caution": "The crystal's structure or ground state is in some doubt; see the notes after the results.", "values": {"filled_shells": {"Y 4d": {"electrons_per_atom": 2.3, "centre_eV": -2.93, "lower_mark_eV": -7.6, "upper_mark_eV": -0.5}, "Ni 3d": {"electrons_per_atom": 8.9, "centre_eV": -2.32, "lower_mark_eV": -4.0, "upper_mark_eV": -1.1}, "Si 3p": {"electrons_per_atom": 3.1, "centre_eV": -3.77, "lower_mark_eV": -6.4, "upper_mark_eV": -1.0}}, "states_at_the_fermi_level_per_eV_per_atom": 0.47, "mean_states_per_eV_per_atom_in_ranges_from_the_fermi_level": {"−1.5 to 0 eV": 0.8, "−0.3 to 0 eV": 0.51, "0 to 0.3 eV": 0.53, "0 to 1.5 eV": 0.4}, "shares_at_the_fermi_level_percent": {"Ni 3d": 52, "Si 3p": 22, "Y 4d": 17, "the rest": 8}, "states_at_the_fermi_level_per_eV_per_atom_of_its_element": {"Y 4d": 0.48, "Ni 3d": 0.49, "Si 3p": 0.32}}, "structure": {"cell": {"a": 15.157, "b": 3.756, "c": 9.227, "beta": 107.51}, "sites": [["Y", "2a", 0, 0, 0], ["Y", "4i", 0.1552, 0, 0.6984], ["Ni", "2d", 0, 0.5, 0.5], ["Ni", "4i", 0.0483, 0, 0.3409], ["Ni", "4i", 0.2165, 0, 0.3929], ["Ni", "4i", 0.323, 0, 0.0311], ["Ni", "4i", 0.3732, 0, 0.7964], ["Si", "4i", 0.2002, 0, 0.1307], ["Si", "4i", 0.3608, 0, 0.5501], ["Si", "4i", 0.4709, 0, 0.2291]], "relaxed_in": "r²SCAN", "starting_structure": "a calculated one from the Alexandria database"}, "ground_state": {"method": "r²SCAN", "program": "our DFT code", "energy_above_hull_meV_per_atom": 0, "magnetic_order": "ferromagnetic", "kind_of_order_is_decided_in_this_method": false}, "notes_on_the_results": {"notes": ["Within 1.5 eV of the Fermi level the density of states, per eV and atom and averaged over about 0.1 eV, is highest (2.07) at the lower end of that range. Within 1.5 eV of the Fermi level it is lowest (0.28) at +1.45 eV.", "The remaining notes are on the crystal's structure and ground state.", "The magnetic order is undecided, since the lowest states are too close to rank with confidence. DFT often gives a metal weak moments that the real one lacks, so this one's may not be real."]}, "run_times": {"this_property": ["Our DFT code, r²SCAN single point with density of states (18 atoms, 400 k-points, 2,592-point k-mesh for the density of states, spin-polarised): 4.7 min on 16 vCPUs (AMD EPYC)."]}}